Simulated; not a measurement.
{"formula": "C12H28N12O2", "space_group": "P-1", "property": "electric field gradients and quadrupole couplings", "method": {"name": "r²SCAN+rVV10", "program": "dft", "known_error": "In our tests on 74 crystals, 83 quadrupole couplings of various elements lay typically 10% from the measured ones, and within 25% four times in five, though small ones can be far off."}, "notes": ["The gradients are for atoms at rest. Vzz is the tensor's principal value of largest size. A coupling is the size of eQVzz/h, for the isotope's tabulated quadrupole moment Q (Stone, IAEA, INDC(NDS)-0833, 2021). A site's number counts its element's sites in the structure's order.", "Our tests had no ²H, and no ¹⁴N in a molecule. Where water or a CH₃, NH₃ or NH₄ group turns, a measured coupling is an average, and can be far smaller.", "The remaining notes are on the crystal's structure and ground state.", "In a crystal of molecules, the gap in r²SCAN+rVV10 was typically 35 to 45% narrower than by G₀W₀ in our tests."], "caution": "Some of these results are doubtful; see the notes after them.", "structure": {"cell": {"a": 5.386, "b": 8.203, "c": 10.197, "alpha": 78.97, "beta": 85.45, "gamma": 80.03}, "sites": [["C", "2i", 0.0178, 0.2781, 0.0683], ["C", "2i", 0.1178, 0.8645, 0.6637], ["C", "2i", 0.147, 0.3164, 0.1822], ["C", "2i", 0.1886, 0.2685, 0.4239], ["C", "2i", 0.1924, 0.5616, 0.6704], ["C", "2i", 0.4569, 0.8904, 0.1617], ["H", "2i", 0.0109, 0.1429, 0.0811], ["H", "2i", 0.0261, 0.027, 0.3269], ["H", "2i", 0.085, 0.2566, 0.5204], ["H", "2i", 0.0976, 0.4525, 0.6804], ["H", "2i", 0.14, 0.3108, 0.9789], ["H", "2i", 0.1773, 0.4469, 0.1638], ["H", "2i", 0.2102, 0.8785, 0.5642], ["H", "2i", 0.2555, 0.8472, 0.7392], ["H", "2i", 0.279, 0.3801, 0.4061], ["H", "2i", 0.288, 0.5866, 0.5722], ["H", "2i", 0.2977, 0.6683, 0.0165], ["H", "2i", 0.3217, 0.5452, 0.7499], ["H", "2i", 0.327, 0.1561, 0.4184], ["H", "2i", 0.3297, 0.2348, 0.1923], ["O", "2i", 0.2276, 0.6279, 0.9444], ["N", "2i", 0.0052, 0.2886, 0.3171], ["N", "2i", 0.2992, 0.6915, 0.2844], ["N", "2i", 0.3359, 0.7612, 0.1577], ["N", "2i", 0.3954, 0.7752, 0.3628], ["N", "2i", 0.4671, 0.9925, 0.9435], ["N", "2i", 0.4963, 0.9004, 0.2881]], "relaxed_in": "r²SCAN+rVV10", "starting_structure": "a measured one from the Crystallography Open Database"}, "values": {"sites": {"C1": {"Vzz_1e21_V_per_m2": 3.12, "asymmetry": 0.38}, "C2": {"Vzz_1e21_V_per_m2": 4.07, "asymmetry": 0.1}, "C3": {"Vzz_1e21_V_per_m2": 4.21, "asymmetry": 0.12}, "C4": {"Vzz_1e21_V_per_m2": 4.03, "asymmetry": 0.02}, "C5": {"Vzz_1e21_V_per_m2": 4.33, "asymmetry": 0.1}, "C6": {"Vzz_1e21_V_per_m2": -0.71, "asymmetry": 0.82}, "H1": {"Vzz_1e21_V_per_m2": 2.6, "asymmetry": 0.06, "isotope": "2H", "quadrupole_coupling_size_MHz": 0.179, "highest_NQR_line_MHz": 0.137}, "H2": {"Vzz_1e21_V_per_m2": 2.76, "asymmetry": 0.07, "isotope": "2H", "quadrupole_coupling_size_MHz": 0.191, "highest_NQR_line_MHz": 0.147}, "H3": {"Vzz_1e21_V_per_m2": 2.71, "asymmetry": 0.07, "isotope": "2H", "quadrupole_coupling_size_MHz": 0.188, "highest_NQR_line_MHz": 0.144}, "H4": {"Vzz_1e21_V_per_m2": 2.67, "asymmetry": 0.08, "isotope": "2H", "quadrupole_coupling_size_MHz": 0.184, "highest_NQR_line_MHz": 0.142}, "H5": {"Vzz_1e21_V_per_m2": 2.6, "asymmetry": 0.08, "isotope": "2H", "quadrupole_coupling_size_MHz": 0.18, "highest_NQR_line_MHz": 0.138}, "H6": {"Vzz_1e21_V_per_m2": 2.68, "asymmetry": 0.08, "isotope": "2H", "quadrupole_coupling_size_MHz": 0.185, "highest_NQR_line_MHz": 0.142}, "H7": {"Vzz_1e21_V_per_m2": 2.67, "asymmetry": 0.07, "isotope": "2H", "quadrupole_coupling_size_MHz": 0.185, "highest_NQR_line_MHz": 0.142}, "H8": {"Vzz_1e21_V_per_m2": 2.75, "asymmetry": 0.04, "isotope": "2H", "quadrupole_coupling_size_MHz": 0.19, "highest_NQR_line_MHz": 0.145}, "H9": {"Vzz_1e21_V_per_m2": 2.7, "asymmetry": 0.07, "isotope": "2H", "quadrupole_coupling_size_MHz": 0.186, "highest_NQR_line_MHz": 0.143}, "H10": {"Vzz_1e21_V_per_m2": 2.67, "asymmetry": 0.08, "isotope": "2H", "quadrupole_coupling_size_MHz": 0.185, "highest_NQR_line_MHz": 0.142}, "H11": {"Vzz_1e21_V_per_m2": 3.12, "asymmetry": 0.15, "isotope": "2H", "quadrupole_coupling_size_MHz": 0.216, "highest_NQR_line_MHz": 0.17}, "H12": {"Vzz_1e21_V_per_m2": 2.7, "asymmetry": 0.07, "isotope": "2H", "quadrupole_coupling_size_MHz": 0.187, "highest_NQR_line_MHz": 0.143}, "H13": {"Vzz_1e21_V_per_m2": 2.7, "asymmetry": 0.07, "isotope": "2H", "quadrupole_coupling_size_MHz": 0.187, "highest_NQR_line_MHz": 0.143}, "H14": {"Vzz_1e21_V_per_m2": 2.67, "asymmetry": 0.08, "isotope": "2H", "quadrupole_coupling_size_MHz": 0.184, "highest_NQR_line_MHz": 0.142}, "O": {"Vzz_1e21_V_per_m2": -16.2, "asymmetry": 0.98, "isotope": "17O", "quadrupole_coupling_size_MHz": 10.0, "highest_NQR_line_MHz": 2.65}, "N1": {"Vzz_1e21_V_per_m2": -0.115, "asymmetry": 0.64, "Vzz_axis": "towards a neighbouring C", "isotope": "14N", "quadrupole_coupling_size_MHz": 0.057, "highest_NQR_line_MHz": 0.052}, "N2": {"Vzz_1e21_V_per_m2": -9.07, "asymmetry": 0.41, "Vzz_axis": "at 56° to its shortest bond (to N)", "isotope": "14N", "quadrupole_coupling_size_MHz": 4.48, "highest_NQR_line_MHz": 3.82}, "N3": {"Vzz_1e21_V_per_m2": -7.89, "asymmetry": 0.37, "Vzz_axis": "at 63° to its shortest bond (to N)", "isotope": "14N", "quadrupole_coupling_size_MHz": 3.9, "highest_NQR_line_MHz": 3.29}, "N4": {"Vzz_1e21_V_per_m2": -8.88, "asymmetry": 0.48, "Vzz_axis": "at 55° to its shortest bond (to N)", "isotope": "14N", "quadrupole_coupling_size_MHz": 4.39, "highest_NQR_line_MHz": 3.82}, "N5": {"Vzz_1e21_V_per_m2": -10.8, "asymmetry": 0.23, "Vzz_axis": "at 59° to its shortest bond (to N)", "isotope": "14N", "quadrupole_coupling_size_MHz": 5.35, "highest_NQR_line_MHz": 4.33}, "N6": {"Vzz_1e21_V_per_m2": -8.65, "asymmetry": 0.17, "Vzz_axis": "at 63° to its shortest bond (to N)", "isotope": "14N", "quadrupole_coupling_size_MHz": 4.28, "highest_NQR_line_MHz": 3.39}}}, "ground_state": {"method": "r²SCAN+rVV10", "program": "dft", "energy_above_hull_meV_per_atom": 260, "magnetic_order": "none"}, "notes_on_the_results": {"notes": ["By Löwdin's projections, N2's p orbital along the axis of Vzz holds 1.49 electrons, and the two across it 1.07 each on average; N4's p orbital along the axis of Vzz holds 1.49 electrons, and the two across it 1.08 each on average; N5's p orbital along the axis of Vzz holds 1.56 electrons, and the two across it 1.06 each on average. These counts move charge from anions to cations, so they compare only between sites with like neighbours, and to about 0.03 electron. In our tests such counts followed large changes of a gradient, but not always those of about 10%.", "Where the asymmetry is near 1, Vzz's sign and axis say little.", "The remaining notes are on the crystal's structure and ground state.", "Its volume ends 6% smaller than in the measured structure from which it began. The calculation leaves out thermal and zero-point expansion."]}, "run_times": {"this_property": ["r²SCAN+rVV10 single point with electric field gradients (54 atoms, 96 k-points): 22 s on 16 vCPUs (AMD EPYC).", "r²SCAN+rVV10 single point (54 atoms, 96 k-points): 26 s on 16 vCPUs (AMD EPYC).", "Together these used 13 vCPU-minutes."]}}